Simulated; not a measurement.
{"formula": "As2P", "space_group": "C2/m", "property": "electric field gradients and quadrupole couplings", "method": {"name": "r²SCAN+rVV10", "program": "dft", "known_error": "In our tests on 74 crystals, 83 quadrupole couplings of various elements lay typically 10% from the measured ones, and within 25% four times in five, though small ones can be far off."}, "notes": ["The gradients are for atoms at rest. Vzz is the tensor's principal value of largest size. A coupling is the size of eQVzz/h, for the isotope's tabulated quadrupole moment Q (Stone, IAEA, INDC(NDS)-0833, 2021). A site's number counts its element's sites in the structure's order.", "The remaining notes are on the crystal's structure and ground state.", "The gap in r²SCAN+rVV10 is typically 20 to 30% too narrow, by our tests."], "caution": "The crystal's structure or ground state is in some doubt; see the notes after the results.", "structure": {"cell": {"a": 13.554, "b": 3.495, "c": 7.327, "beta": 117.38}, "sites": [["As", "4i", 0.0669, 0, 0.4279], ["As", "4i", 0.3224, 0, 0.0627], ["P", "4i", 0.3149, 0, 0.3777]], "relaxed_in": "r²SCAN+rVV10", "starting_structure": "a calculated one from the Alexandria database"}, "values": {"sites": {"As1": {"Vzz_1e21_V_per_m2": -15.2, "asymmetry": 0.0, "Vzz_axis": "at 65° to its shortest bond (to P)", "isotope": "75As", "quadrupole_coupling_size_MHz": 114, "highest_NQR_line_MHz": 57.1}, "As2": {"Vzz_1e21_V_per_m2": -10.6, "asymmetry": 0.11, "Vzz_axis": "at 48° to its shortest bond (to P)", "isotope": "75As", "quadrupole_coupling_size_MHz": 79.7, "highest_NQR_line_MHz": 39.9}, "P": {"Vzz_1e21_V_per_m2": -7.36, "asymmetry": 0.04}}}, "ground_state": {"method": "r²SCAN+rVV10", "program": "dft", "energy_above_hull_meV_per_atom": 68, "magnetic_order": "none"}, "notes_on_the_results": {"notes": ["By Löwdin's projections, As1's p orbital along the axis of Vzz holds 1.27 electrons, and the two across it 0.95 each on average; As2's p orbital along the axis of Vzz holds 1.19 electrons, and the two across it 0.98 each on average. These counts move charge from anions to cations, so they compare only between sites with like neighbours, and to about 0.03 electron. In our tests such counts followed large changes of a gradient, but not always those of about 10%.", "The remaining notes are on the crystal's structure and ground state.", "Another structure of this formula, one from Alexandria in space group Cm, lies 26 meV per atom below the crystal."]}, "run_times": {"this_property": ["r²SCAN+rVV10 single point with electric field gradients (6 atoms, 240 k-points): 13 s on 4 vCPUs (AMD EPYC).", "r²SCAN+rVV10 single point (6 atoms, 240 k-points): 16 s on 4 vCPUs (AMD EPYC).", "Together these used 1.9 vCPU-minutes."]}}